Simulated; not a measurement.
{"formula": "LaAu2Al3", "space_group": "C2/m", "property": "plasma frequency and Fermi velocity", "method": {"name": "r²SCAN", "program": "The DFT code and BoltzTraP2 26.3.1", "known_error": "In our tests on 28 metals, its plasma frequencies missed the measured ones by 13% in the median and were mostly too high, most of all in the magnets Fe and FeSn, at 1.7 and 2.6 times the measured."}, "notes": ["BoltzTraP2 interpolated the bands from 3326 irreducible k-points. The sums over the Fermi surface are at 300 K, without spin–orbit coupling. The plasma frequency is Drude's, unscreened. All electrons are taken to have one mean free path λ, which isn't calculated. Correlations that make electrons heavier are left out."], "structure": {"cell": {"a": 16.951, "b": 4.287, "c": 10.279, "beta": 105.18}, "sites": [["La", "2a", 0, 0, 0], ["La", "4i", 0.1564, 0, 0.7055], ["Au", "4i", 0.1997, 0, 0.1167], ["Au", "4i", 0.3521, 0, 0.5423], ["Au", "4i", 0.4785, 0, 0.2237], ["Al", "2d", 0, 0.5, 0.5], ["Al", "4i", 0.0449, 0, 0.3615], ["Al", "4i", 0.212, 0, 0.3767], ["Al", "4i", 0.3354, 0, 0.0399], ["Al", "4i", 0.3694, 0, 0.7999]], "relaxed_in": "r²SCAN", "starting_structure": "a calculated one from the Alexandria database"}, "values": {"plasma_frequency_eV": 3.62, "rms_fermi_velocity_1e5_m_per_s": 5.6, "resistivity_times_mean_free_path_1e-16_ohm_m2": 22.5, "lowest_plasma_frequency_eV": 2.57, "highest_plasma_frequency_eV": 4.95, "resistivity_times_mean_free_path_along_best_axis_1e-16_ohm_m2": 12.7, "resistivity_times_mean_free_path_along_worst_axis_1e-16_ohm_m2": 39.1}, "ground_state": {"method": "r²SCAN", "program": "dft", "energy_above_hull_meV_per_atom": 33, "magnetic_order": "none"}, "notes_on_the_results": {"notes": ["The plasma frequency is 4.95 eV along b, 2.85 at 10° from c and 2.57 at 10° from the normal to the bc plane, with a root mean square of 3.62. On their own k-mesh, these sums have 0.32 states per eV and atom at the Fermi level.", "The resistivity times λ is 12.7 × 10⁻¹⁶ Ω m² along b, 34.9 at 2° from the normal to the ab plane and 39.1 at 2° from a, with a harmonic mean of 22.5."]}, "run_times": {"this_property": ["r²SCAN single point with band energies, 13 runs (18 atoms, 144 k-points): from 17 s (bands at 69 k-points) to 60 s (bands at 831 k-points) on 16 vCPUs (AMD EPYC), summing to 9.6 min.", "BoltzTraP2, band interpolation and Boltzmann transport, 4 runs (18 atoms, 9 bands): from 3 s (69 irreducible k-points) to 10 s (1,366 irreducible k-points) on 4 vCPUs (AMD EPYC), summing to 20 s.", "BoltzTraP2, band interpolation and Boltzmann transport (18 atoms, 9 bands, 3,326 irreducible k-points): 25 s on 32 vCPUs (AMD EPYC).", "Together these used 2.8 vCPU-hours."]}}